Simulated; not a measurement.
{"formula": "C15H13IN2OS", "space_group": "P-1", "property": "band gap", "method": {"name": "HSE06, without phonons or spin–orbit coupling, but for the values that name the coupling", "program": "dft", "known_error": ""}, "notes": ["The change that spin–orbit coupling makes to the gap is from HSE06 made self-consistent with it.", "Coordinates of k are in the reciprocal axes of the conventional cell."], "structure": {"cell": {"a": 6.394, "b": 9.874, "c": 11.503, "alpha": 79.1, "beta": 89.07, "gamma": 90.51}, "sites": [["C", "2i", 0.0139, 0.1232, 0.3306], ["C", "2i", 0.0177, 0.6183, 0.8102], ["C", "2i", 0.036, 0.7822, 0.2086], ["C", "2i", 0.0518, 0.6493, 0.4079], ["C", "2i", 0.1392, 0.2988, 0.5641], ["C", "2i", 0.1375, 0.6862, 0.2935], ["C", "2i", 0.1519, 0.2999, 0.1743], ["C", "2i", 0.1549, 0.1672, 0.7606], ["C", "2i", 0.1676, 0.1701, 0.2454], ["C", "2i", 0.1594, 0.7974, 0.6529], ["C", "2i", 0.1733, 0.6653, 0.7246], ["C", "2i", 0.2468, 0.2079, 0.649], ["C", "2i", 0.3246, 0.8578, 0.5637], ["C", "2i", 0.3501, 0.574, 0.7085], ["C", "2i", 0.4136, 0.5973, 0.1731], ["H", "2i", 0.0242, 0.0203, 0.3836], ["H", "2i", 0.0267, 0.5157, 0.8641], ["H", "2i", 0.1039, 0.8156, 0.1214], ["H", "2i", 0.1376, 0.5804, 0.4745], ["H", "2i", 0.2066, 0.3298, 0.4759], ["H", "2i", 0.27, 0.3365, 0.1066], ["H", "2i", 0.2979, 0.1043, 0.2329], ["H", "2i", 0.3079, 0.9694, 0.5414], ["H", "2i", 0.3099, 0.8167, 0.4824], ["H", "2i", 0.3658, 0.5152, 0.8897], ["H", "2i", 0.3975, 0.1686, 0.6283], ["H", "2i", 0.3908, 0.5634, 0.3481], ["H", "2i", 0.4821, 0.8341, 0.596], ["O", "2i", 0.4305, 0.5708, 0.611], ["N", "2i", 0.3256, 0.6212, 0.2739], ["N", "2i", 0.4178, 0.4916, 0.8116], ["S", "2i", 0.3388, 0.6606, 0.035], ["I", "2i", 0.3043, 0.0203, 0.8867]], "relaxed_in": "r²SCAN+rVV10", "starting_structure": "a measured one from the Crystallography Open Database"}, "values": {"band_gap_eV": 3.06, "gap_type": "indirect", "valence_top_at": "Γ", "conduction_bottom_at": "zone-boundary point k = (0.5, 0.5, 0.5)", "least_direct_gap_eV": 3.19, "least_direct_gap_at": "zone-boundary point k = (0.5, 0, 0.5)", "band_gap_with_spin_orbit_eV": 3.03, "least_direct_gap_with_spin_orbit_eV": 3.17}, "ground_state": {"method": "r²SCAN+rVV10", "program": "dft", "energy_above_hull_meV_per_atom": 216, "band_gap_eV": 2.37, "band_gap_with_spin_orbit_eV": 2.35, "magnetic_order": "none"}, "notes_on_the_results": {"notes": ["The remaining notes are on the crystal's structure and ground state.", "Its volume ends 6% smaller than in the measured structure from which it began. The calculation leaves out thermal and zero-point expansion."]}, "run_times": {"this_property": ["HSE06 single point with band energies, 2 runs (66 atoms): 24 s (12 k-points, bands at 4 k-points) and 45 s (8 k-points, bands at 2 k-points) on 32 vCPUs.", "HSE06+SOC single point with band energies (66 atoms, 8 k-points, bands at 2 k-points): 3.7 min on 32 vCPUs (Intel Xeon).", "Together these used 2.6 vCPU-hours."]}}